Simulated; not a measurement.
{"formula": "LaMnPt2", "space_group": "R-3m", "property": "magnetic moments under pressure", "method": {"name": "r²SCAN, from cells of slightly less and more volume with the shape and atoms relaxed, at 0 K", "program": "dft", "known_error": "In our tests of r²SCAN on three strongly magnetic metals, the net moment's fall with pressure was within 12% of the measured one in two of them, but three times too small in YFe₂, and in 29 crystals whose d ln m/d ln V was 1 or more, another meta-GGA found no magnetic order in half, and typically differed by a factor of two in the rest."}, "notes": ["The values leave out spin–orbit coupling.", "The remaining notes are on the crystal's structure and ground state.", "r²SCAN can give a metal moments that are too large, or that the real one lacks, and can choose the wrong order."], "caution": "The crystal's structure or ground state is in some doubt; see the notes after the results.", "structure": {"cell": {"a": 4.404, "c": 15.14}, "sites": [["La", "3a", 0, 0, 0], ["Mn", "3b", 0, 0, 0.5], ["Pt", "6c", 0, 0, 0.2103]], "relaxed_in": "r²SCAN", "starting_structure": "a calculated one from the Alexandria database"}, "values": {"log_moment_slope_with_log_volume": 0.24, "hydrostatic_bulk_modulus_GPa": 103}, "ground_state": {"method": "r²SCAN", "program": "dft", "energy_above_hull_meV_per_atom": 39, "magnetic_order": "antiferromagnetic"}, "notes_on_the_results": {"notes": ["With 2% less and more volume (steps of 0.02 in ln V), and the shape and atoms relaxed, in the same magnetic order, the pressure changes by +2.14 and −1.98 GPa, which is a bulk modulus of 103 GPa. Each 1% of volume changes a by 0.26% and c by 0.47%.", "The integral of the spin density's size, which is 1.22 μB per atom, changes by −0.50% when squeezed and by +0.48% when stretched, so d ln m/d ln V is 0.24.", "The remaining notes are on the crystal's structure and ground state.", "In its magnetic order, a distortion strains the crystal by up to 0.3% and shifts atoms by up to 0.01 Å, which is averaged out in the structure that is given."]}, "run_times": {"this_property": ["r²SCAN relaxation in a fixed cell, 7 runs (8 atoms, 576 k-points, spin-polarised): from 22 s (2 steps) to 50 s (3 steps) on 16 vCPUs (Intel Xeon), summing to 4.4 min."]}}